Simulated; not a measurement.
{"formula": "Sr2Au2Sn3", "space_group": "Cmcm", "property": "plasma frequency and Fermi velocity", "method": {"name": "r²SCAN", "program": "The DFT code and BoltzTraP2 26.3.1", "known_error": "In our tests on 28 metals, its plasma frequencies missed the measured ones by 13% in the median and were mostly too high, most of all in the magnets Fe and FeSn, at 1.7 and 2.6 times the measured."}, "notes": ["BoltzTraP2 interpolated the bands from 651 irreducible k-points. The sums over the Fermi surface are at 300 K, without spin–orbit coupling. The plasma frequency is Drude's, unscreened. All electrons are taken to have one mean free path λ, which isn't calculated. Correlations that make electrons heavier are left out.", "The remaining notes are on the crystal's structure and ground state.", "r²SCAN puts grey tin, the reference for Sn, about 0.1 eV per atom too far below white tin, the metal (against the real difference in Mehl et al., arXiv:2010.07168). So a metal's formation energy can be about 0.1 eV too high for each Sn atom, as our fit to measured intermetallics also finds, with a wide scatter. That changes its energy above the hull only where elemental Sn is a competing phase."], "values": {"plasma_frequency_eV": 3.52, "rms_fermi_velocity_1e5_m_per_s": 6.09, "resistivity_times_mean_free_path_1e-16_ohm_m2": 26.4, "lowest_plasma_frequency_eV": 2.69, "highest_plasma_frequency_eV": 4.28, "resistivity_times_mean_free_path_along_best_axis_1e-16_ohm_m2": 17.5, "resistivity_times_mean_free_path_along_worst_axis_1e-16_ohm_m2": 43.8}, "structure": {"cell": {"a": 4.839, "b": 20.96, "c": 7.508}, "sites": [["Sr", "4c", 0, 0.0573, 0.25], ["Sr", "4c", 0, 0.8374, 0.25], ["Au", "8f", 0, 0.3115, 0.5585], ["Sn", "4c", 0, 0.2266, 0.25], ["Sn", "8f", 0, 0.4364, 0.064]], "relaxed_in": "r²SCAN", "starting_structure": "a calculated one from the Alexandria database"}, "ground_state": {"method": "r²SCAN", "program": "dft", "energy_above_hull_meV_per_atom": 76, "magnetic_order": "none"}, "notes_on_the_results": {"notes": ["The plasma frequency is 4.28 eV along a, 3.40 along b and 2.69 along c, with a root mean square of 3.52. On their own k-mesh, these sums have 0.35 states per eV and atom at the Fermi level.", "The resistivity times λ is 17.5 × 10⁻¹⁶ Ω m² along a, 29.7 along b and 43.8 along c, with a harmonic mean of 26.4."]}, "run_times": {"this_property": ["r²SCAN single point with band energies, 7 runs (14 atoms, 120 k-points): from 18 s (bands at 51 k-points) to 2.0 min (bands at 320 k-points) on 16 vCPUs, summing to 7.0 min.", "BoltzTraP2, band interpolation and Boltzmann transport, 4 runs (14 atoms): from 4 s (5 bands, 51 irreducible k-points) to 6 s (6 bands, 651 irreducible k-points) on 4 vCPUs (AMD EPYC), summing to 18 s.", "Together these used 1.9 vCPU-hours."]}}